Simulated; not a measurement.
{"subject": "Diffusion of one Cu adatom at an A step (with a square microfacet) of Ag(111)", "series": ["Adatoms at an A step (with a square microfacet) of Ag(111), in which the adatom changes", "Cu adatoms at an A step (with a square microfacet) of metals' close-packed faces, in which the substrate's metal changes"], "substrate": "The cell has Ag₈₀ and one adatom, in 11.53 × 11.89 Å at 90°, and is 24.9 Å high. It was cut from the fcc crystal (a = 4.077 Å in r²SCAN+rVV10), with close-packed rows along x, and its lowest 40 atoms are held. The slab is the vicinal (3 2 2) face, whose straight steps have no kinks and lie only four or five rows apart. The clean slab was relaxed in each semilocal method, also from one random shake, which found nothing lower by over 0.02 eV. No other reconstruction was tried, whatever the real face does.", "method": {"r²SCAN+rVV10": "Plane-wave PAW in the DFT code, with a cutoff of 450 eV (the middle of a smooth one), 3 × 3 k-points centred on Γ, Gaussian smearing of 0.15 eV extrapolated to zero, and a dipole correction. Sites and saddles were run without spin, unless a test of each found a lower magnetic state. Each site and saddle is converged to 0.03 eV/Å on DFT's own forces, and each saddle's DFT curvature along its path is negative or nearly zero, unless a doubt says otherwise. Forces had an SCF tolerance of 1e-6 eV an atom, which is looser than the default. Each energy had the default, and the program's search for lower electronic states.", "PBEsol": "Converged in the same way at its own lattice constant (-0.6%), with a cutoff of 420 eV. Its points began at r²SCAN+rVV10's, and it had no search of its own for other sites or paths.", "RPBE": "Converged in the same way at its own lattice constant (+3.3%), with a cutoff of 420 eV. Its points began at r²SCAN+rVV10's, and it had no search of its own for other sites or paths.", "search": "The learned potential PET-MAD-S v1.6.0, corrected to this case's 24 r²SCAN+rVV10 points, proposed the structures. From 19 unlike places it found 7 sites and traced 5 paths between sites, and 3 exchanges with one surface atom, of which DFT followed the lowest if it came within about 0.6 eV of the hops. Every energy here is DFT's, but which sites a saddle joins, and the stability of each point in other directions, rest on that corrected potential.", "left_out": "The energies have no zero-point or thermal part, and no spin–orbit coupling. The cell is neutral, and the surface has no defects but those named."}, "known_errors": ["Against 5 measured barriers along steps, r²SCAN+rVV10's median error is 35% (0.27 eV), and against 10 measured Ehrlich–Schwoebel barriers it is 0.15 eV (120% of their mean size), with 0.68 eV the worst. PBEsol's are 39% and 136%, and RPBE's 30% and 98%. Always guessing the median measured value would err by 18% and 0.05 eV (44%), so both miss our marks. It was noticed afterwards that one measured descent probably counts from a trap at the step's brink. Counted so, r²SCAN+rVV10's median error falls to 0.10 eV (85%), which still misses. Real steps have kinks, at which descent can be easier. On flat faces, mostly of metals, r²SCAN+rVV10's barriers have a median error of 26% against 87 measurements, which misses our mark of 20%.", "Against 26 measured adsorption energies of metal atoms, nearly all on metals, r²SCAN+rVV10's median error is 26% (0.53 eV; always guessing the measured median gives 15%), and it binds too strongly in 21. That misses our mark of 10%.", "A harder search from other starts, begun on another potential, was made for 7 random cases of this sort (1 slower one had not ended, and may do worse). It changed none of 27 barriers by over 0.03 eV, and 1 more had a value in only one of the searches. Rearranged structures are only met by chance, and it met one over 0.1 eV below the usual search's lowest in none of those cases.", "In 4 random cases at steps, one more layer with a finer k-mesh and more vacuum changed barriers by a mean of 0.02 eV (4% of their mean size) and at most 0.05 eV, and adsorption energies by a mean of 0.01 eV (1% or less of their mean size) and at most 0.01 eV. It changed one case's Ehrlich–Schwoebel barriers by more, from +0.09 to -0.06 eV by a hop, and from -0.07 to -0.16 by exchange. Wider terraces weren't tried. "], "meanings": "An adsorption energy is from the clean slab and the free atom, and is negative where the atom binds. The terrace's hop runs along the step, between the first and second rows behind the edge's own. A barrier for descending counts from the lowest site at the brink, or from the terrace's if the brink has none. An Ehrlich–Schwoebel barrier is the descent's saddle less that of the terrace's hop. In an exchange the adatom takes the place of an atom of the edge, and pushes it out to the step's foot. Exchange on the terrace and along the foot isn't covered, though on some (100) faces it is the terrace's easier move.", "energies_eV": {"barrier for hopping on the terrace": {"r²SCAN+rVV10": 0.083, "PBEsol": 0.09, "RPBE": 0.072}, "barrier for hopping along the step's foot": {"r²SCAN+rVV10": 0.403, "PBEsol": 0.432, "RPBE": 0.327}, "barrier for descending by a hop": {"r²SCAN+rVV10": 0.515, "PBEsol": 0.535, "RPBE": 0.367}, "Ehrlich–Schwoebel barrier, by a hop": {"r²SCAN+rVV10": 0.44, "PBEsol": 0.44, "RPBE": 0.284}, "barrier for descending by exchange": {"r²SCAN+rVV10": 0.244, "PBEsol": 0.307, "RPBE": 0.219}, "Ehrlich–Schwoebel barrier, by exchange": {"r²SCAN+rVV10": 0.168, "PBEsol": 0.211, "RPBE": 0.136}, "energy at the step's foot, from the terrace": {"r²SCAN+rVV10": -0.648, "PBEsol": -0.634, "RPBE": -0.453}, "adsorption energy at the step's foot": {"r²SCAN+rVV10": -3.392, "PBEsol": -3.371, "RPBE": -2.401}}, "agreement_between_methods": ["The barrier for hopping along the step's foot spans 0.105 eV among these 3 methods, or 27% of their mean size.", "The adsorption energy at the step's foot spans 0.991 eV among these 3 methods, or 32% of their mean size.", "Of descent by a hop and descent by exchange, descent by exchange is lower in r²SCAN+rVV10, PBEsol and RPBE.", "They agree on the sign of each energy that more than one of them gives."], "rates_per_second": {"about": "At 25, 100, 250 and 400 °C, for crossing one copy of that saddle from the site that its barrier counts from, by transition-state theory with no tunnelling or recrossing. Every method takes r²SCAN+rVV10's prefactors, which treat the adatom alone, on a held slab, as a quantum harmonic oscillator. The prefactors haven't been checked against measurements, and an error of 0.1 eV in a barrier changes a rate 49-fold at 25 °C and 5.6-fold at 400 °C.", "hopping on the terrace": {"prefactor": "2.0e12, 2.0e12, 2.0e12, 2.0e12 (from vibrations of 2.6, 2.9 and 5.0 THz at the site, and 3.7 and 5.1 THz across the saddle)", "note": "The barrier is under 3 kT from 25 °C in RPBE, and from 100 °C in r²SCAN+rVV10 and PBEsol. The motion is then no longer by separate hops, and the rate is only a scale.", "r²SCAN+rVV10": "8.0e10, 1.5e11, 3.2e11, 4.8e11", "PBEsol": "6.1e10, 1.2e11, 2.7e11, 4.3e11", "RPBE": "1.2e11, 2.2e11, 4.1e11, 5.8e11", "fastest_over_slowest": "2, 1.8, 1.5, 1.4"}, "hopping along the step's foot": {"prefactor": "4.0e12, 4.0e12, 4.0e12, 3.9e12 (from vibrations of 3.6, 3.6 and 4.5 THz at the site, and 2.9 and 5.2 THz across the saddle)", "r²SCAN+rVV10": "6.1e5, 1.4e7, 5.2e8, 3.8e9", "PBEsol": "2.0e5, 5.8e6, 2.7e8, 2.3e9", "RPBE": "1.2e7, 1.5e8, 2.8e9, 1.4e10", "fastest_over_slowest": "60, 26, 10, 6.1"}, "descending by a hop": {"prefactor": "2.2e12, 2.2e12, 2.2e12, 2.2e12 (from vibrations of 2.8, 2.8 and 5.0 THz at the site, and 3.5 and 5.0 THz across the saddle)", "r²SCAN+rVV10": "4.4e3, 2.5e5, 2.4e7, 3.1e8", "PBEsol": "2.0e3, 1.3e5, 1.6e7, 2.2e8", "RPBE": "1.4e6, 2.5e7, 6.5e8, 4.0e9", "fastest_over_slowest": "6.9e2, 1.9e2, 42, 18"}, "descending by exchange": {"prefactor": "2.0e12, 2.0e12, 2.0e12, 2.0e12 (assumed to be that for hopping on the terrace, so these rates may be tenfold off or more)", "r²SCAN+rVV10": "1.5e8, 1.0e9, 9.0e9, 3.0e10", "PBEsol": "1.3e7, 1.4e8, 2.2e9, 1.0e10", "RPBE": "4.0e8, 2.2e9, 1.6e10, 4.6e10", "fastest_over_slowest": "31, 15, 7, 4.6"}}, "sites_and_saddles_in_r²SCAN+rVV10": {"terrace site": {"nearest_neighbours_A": "2 Ag at 2.52, 1 Ag at 2.53", "distance_beyond_the_edge's_row_A": -4.14, "height_over_the_edge's_row_A": 1.94, "most_displaced_atom_of_the_slab": "Ag, by 0.05 Å", "adatom's_Bader_charge_e": 0.05, "adatom's_Hirshfeld_moment_muB": 0.0, "change_in_the_work_function_eV": -0.14, "atoms_around_the_adatom_A": "Cu 0.00 0.00 0.00; Ag 1.48 0.40 -2.00; Ag -1.48 0.40 -2.00; Ag 0.00 -2.07 -1.47; Ag 0.00 2.80 -2.41; Ag -2.88 -2.03 -1.47; Ag 2.88 -2.03 -1.47"}, "saddle on the terrace": {"energy_over_the_terrace_site_eV": 0.083, "nearest_neighbours_A": "2 Ag at 2.46, 1 Ag at 2.91", "distance_beyond_the_edge's_row_A": -3.66, "height_over_the_edge's_row_A": 1.91, "most_displaced_atom_of_the_slab": "Ag, by 0.17 Å", "adatom's_Bader_charge_e": 0.05, "adatom's_Hirshfeld_moment_muB": 0.0, "change_in_the_work_function_eV": -0.14, "adatom's_rough_share_of_the_motion_along_the_path": 0.94, "atoms_around_the_adatom_A": "Cu 0.00 0.00 0.00; Ag 0.77 0.93 -2.14; Ag -0.81 -1.69 -1.61; Ag 2.05 -1.48 -1.43; Ag -2.10 0.83 -1.93; Ag -0.73 3.29 -2.51; Ag 0.69 -4.00 -1.13; Ag 3.61 0.88 -2.04"}, "site at the brink": {"energy_over_the_terrace_site_eV": 0.007, "nearest_neighbours_A": "3 Ag at 2.52", "distance_beyond_the_edge's_row_A": -1.54, "height_over_the_edge's_row_A": 1.92, "most_displaced_atom_of_the_slab": "Ag, by 0.08 Å", "adatom's_Bader_charge_e": 0.04, "adatom's_Hirshfeld_moment_muB": 0.0, "change_in_the_work_function_eV": -0.12, "atoms_around_the_adatom_A": "Cu 0.00 0.00 0.00; Ag 1.47 0.54 -1.98; Ag 0.00 -1.97 -1.58; Ag -1.47 0.54 -1.98; Ag 2.87 -1.89 -1.55; Ag -2.87 -1.89 -1.55; Ag 0.00 2.93 -2.45"}, "saddle of the descent by a hop": {"energy_over_the_terrace_site_eV": 0.522, "nearest_neighbours_A": "2 Ag at 2.46", "distance_beyond_the_edge's_row_A": 1.13, "height_over_the_edge's_row_A": 1.63, "most_displaced_atom_of_the_slab": "Ag, by 0.05 Å", "adatom's_Bader_charge_e": 0.01, "adatom's_Hirshfeld_moment_muB": 0.0, "change_in_the_work_function_eV": -0.04, "adatom's_rough_share_of_the_motion_along_the_path": 0.97, "atoms_around_the_adatom_A": "Cu 0.00 0.00 0.00; Ag -1.48 0.77 -1.81; Ag 1.48 0.77 -1.81; Ag 0.00 3.19 -2.21; Ag -1.44 -1.43 -3.62; Ag 1.44 -1.43 -3.62"}, "saddle of the descent by exchange": {"energy_over_the_terrace_site_eV": 0.251, "nearest_neighbours_A": "1 Ag at 2.46, 1 Ag at 2.47, 1 Ag at 2.62, 1 Ag at 2.71", "distance_beyond_the_edge's_row_A": -0.77, "height_over_the_edge's_row_A": 1.24, "most_displaced_atom_of_the_slab": "Ag, by 1.25 Å, with its neighbours 1 Cu at 2.46, 1 Ag at 2.61, 1 Ag at 2.70, 1 Ag at 2.91, 1 Ag at 3.08 Å", "adatom's_Bader_charge_e": 0.03, "adatom's_Hirshfeld_moment_muB": 0.0, "change_in_the_work_function_eV": 0.02, "adatom's_rough_share_of_the_motion_along_the_path": 0.37, "atoms_around_the_adatom_A": "Cu 0.00 0.00 0.00; Ag -0.95 -2.08 -0.92; Ag 1.16 1.56 -1.53; Ag -1.74 1.36 -1.41; Ag 2.34 -0.93 -0.98; Ag 1.05 -0.77 -3.41; Ag -3.39 -0.94 -0.98; Ag -1.78 -0.78 -3.38"}, "site at the step's foot": {"energy_over_the_terrace_site_eV": -0.648, "nearest_neighbours_A": "2 Ag at 2.53, 2 Ag at 2.64, 1 Ag at 2.71", "distance_beyond_the_edge's_row_A": 2.27, "height_over_the_edge's_row_A": -0.3, "most_displaced_atom_of_the_slab": "Ag, by 0.11 Å", "adatom's_Bader_charge_e": 0.06, "adatom's_Hirshfeld_moment_muB": 0.0, "change_in_the_work_function_eV": 0.0, "atoms_around_the_adatom_A": "Cu 0.00 0.00 0.00; Ag 1.51 0.06 -2.03; Ag -1.51 0.06 -2.03; Ag 1.44 2.21 -0.12; Ag -1.44 2.21 -0.12; Ag 0.00 -2.31 -1.42; Ag 0.00 2.53 -2.54; Ag 2.88 -2.37 -1.50; Ag -2.88 -2.37 -1.50"}, "saddle along the step's foot": {"energy_over_the_terrace_site_eV": -0.245, "nearest_neighbours_A": "1 Ag at 2.44, 1 Ag at 2.66, 1 Ag at 2.68, 1 Ag at 2.75", "distance_beyond_the_edge's_row_A": 2.97, "height_over_the_edge's_row_A": -0.32, "most_displaced_atom_of_the_slab": "Ag, by 0.24 Å", "adatom's_Bader_charge_e": 0.06, "adatom's_Hirshfeld_moment_muB": 0.0, "change_in_the_work_function_eV": -0.04, "adatom's_rough_share_of_the_motion_along_the_path": 0.85, "atoms_around_the_adatom_A": "Cu 0.00 0.00 0.00; Ag -0.03 0.79 -2.30; Ag 1.39 -1.66 -1.54; Ag -1.45 -1.65 -1.54; Ag -0.03 2.74 -0.26; Ag 2.85 0.75 -2.05; Ag -2.91 0.75 -2.05; Ag 2.84 2.93 -0.25; Ag -2.91 2.93 -0.25"}}, "clean_surface": {"work_function_eV": {"r²SCAN+rVV10": 4.37, "PBEsol": 4.47, "RPBE": 4.13}}, "free_atom": {"moment_muB": {"r²SCAN+rVV10": 1.0, "PBEsol": 1.0, "RPBE": 1.0}}, "run_times": ["r²SCAN+rVV10 relaxation of a bulk metal in the DFT code (1 atoms): 8 s on 8 vCPUs (AMD EPYC).", "r²SCAN+rVV10 relaxation of a clean slab (80 atoms): 582 s on 16 vCPUs (AMD EPYC).", "search for sites and paths on the learned potential PET-MAD-S v1.6.0 (81 atoms): 381 s on 8 vCPUs (Intel Xeon).", "r²SCAN+rVV10 single points that steer the search in the DFT code, 4 runs (81 atoms): 141 to 460 s each on 16 vCPUs (AMD EPYC, AMD EPYC 9755, Intel Xeon).", "search for sites and paths on the learned potential PET-MAD-S v1.6.0, corrected to the DFT points so far, 2 runs (81 atoms): 300 to 382 s each on 8 vCPUs (AMD EPYC, Intel Xeon).", "r²SCAN+rVV10 points that settle a minimum, and its search for lower states, in the DFT code, 3 runs (81 atoms): 745 to 1,097 s each on 16 vCPUs (AMD EPYC, Intel Xeon).", "r²SCAN+rVV10 points that settle a saddle, and its search for lower states, in the DFT code, 4 runs (81 atoms): 602 to 2,890 s each on 16 vCPUs (AMD EPYC, Intel Xeon).", "r²SCAN+rVV10 single point of a clean slab, with the search for lower states, in the DFT code (80 atoms): 479 s on 16 vCPUs (AMD EPYC).", "r²SCAN+rVV10 states of a free atom in the DFT code (1 atoms): 31 s on 8 vCPUs (AMD EPYC).", "r²SCAN+rVV10 single points for the adatom's vibrations in the DFT code, 6 runs (81 atoms): 399 to 979 s each on 16 vCPUs (AMD EPYC, AMD EPYC 9755, Intel Xeon, Intel Xeon 6975P-C, Intel Xeon Platinum 8175M).", "PBEsol relaxation of a bulk metal in the DFT code (1 atoms): 8 s on 8 vCPUs (AMD EPYC).", "PBEsol relaxation of a clean slab, 2 runs (80 atoms): 45 to 281 s each on 16 vCPUs (AMD EPYC).", "PBEsol single point of a clean slab, with the search for lower states, in the DFT code (80 atoms): 314 s on 16 vCPUs (AMD EPYC).", "PBEsol states of a free atom in the DFT code (1 atoms): 11 s on 8 vCPUs (AMD EPYC).", "PBEsol points that settle a minimum, and its search for lower states, in the DFT code, 3 runs (81 atoms): 363 to 533 s each on 16 vCPUs (AMD EPYC, Intel Xeon).", "PBEsol points that settle a saddle, and its search for lower states, in the DFT code, 4 runs (81 atoms): 402 to 500 s each on 16 vCPUs (AMD EPYC).", "RPBE relaxation of a bulk metal in the DFT code (1 atoms): 8 s on 8 vCPUs (AMD EPYC).", "RPBE relaxation of a clean slab, 2 runs (80 atoms): 29 to 292 s each on 16 vCPUs (AMD EPYC).", "RPBE single point of a clean slab, with the search for lower states, in the DFT code (80 atoms): 360 s on 16 vCPUs (AMD EPYC).", "RPBE states of a free atom in the DFT code (1 atoms): 11 s on 8 vCPUs (AMD EPYC).", "RPBE points that settle a minimum, and its search for lower states, in the DFT code, 3 runs (81 atoms): 342 to 490 s each on 16 vCPUs (AMD EPYC).", "RPBE points that settle a saddle, and its search for lower states, in the DFT code, 4 runs (81 atoms): 467 to 631 s each on 16 vCPUs (AMD EPYC, Intel Xeon)."]}